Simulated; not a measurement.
{"formula": "Zn2Ge2As3P", "space_group": "C2", "property": "Raman spectrum", "method": {"name": "harmonic modes at Γ, from force constants, Born charges and Raman tensors by perturbation theory in r²SCAN, with Placzek's formula for a powder's areas at 532 nm and 300 K, off resonance", "program": "The DFT code, with our own scripts for the modes, their symmetries and their areas", "known_error": "In our tests on 40 insulators, half of 110 measured Raman lines were met within 1.4%, and nine in ten within 7%; the line of largest area was the one that is measured strongest in 8 of 10 crystals (whose spectra we took from memory), and no efficiency was set against a measured one."}, "notes": ["Strongest means of largest area. Widths aren't calculated, and a narrow line may stand taller.", "Stability away from Γ wasn't calculated."], "caution": "Some of these results are doubtful; see the notes after them.", "structure": {"cell": {"a": 12.393, "b": 5.625, "c": 5.605, "beta": 116.63}, "sites": [["Zn", "4c", 0.1208, 0, 0.8612], ["Ge", "4c", 0.1236, 0.4862, 0.3786], ["As", "2a", 0, 0.7392, 0], ["As", "4c", 0.2499, 0.2404, 0.2488], ["P", "2b", 0, 0.2484, 0.5]], "relaxed_in": "r²SCAN", "starting_structure": "a calculated one from the Open Quantum Materials Database"}, "values": {"lines_allowed_by_symmetry": 21, "strongest_line_cm-1": 211, "strongest_line_percent_of_area": 26, "strongest_line_efficiency_1e-9_per_cm_per_sr": 5600, "total_efficiency_1e-9_per_cm_per_sr": 22000, "lines": [{"frequency_cm-1": 80, "symmetry": "A", "area_percent_of_strongest": 4, "kinetic_energy_and_motion": "Zn 47%, As 35%"}, {"frequency_cm-1": 81, "symmetry": "B", "area_percent_of_strongest": 4, "kinetic_energy_and_motion": "Zn 46%, As 35%"}, {"frequency_cm-1": 105, "symmetry": "B", "area_percent_of_strongest": 4, "kinetic_energy_and_motion": "Zn 44%, Ge 28%, As 24%"}, {"frequency_cm-1": 108, "symmetry": "A", "area_percent_of_strongest": 9, "kinetic_energy_and_motion": "Zn 50%, As 25%, Ge 21%"}, {"frequency_cm-1": 114, "symmetry": "A", "area_percent_of_strongest": 41, "kinetic_energy_and_motion": "As 43%, Ge 33%, Zn 23%"}, {"frequency_cm-1": 122, "symmetry": "B", "area_percent_of_strongest": 25, "kinetic_energy_and_motion": "Ge 43%, As 27%, Zn 21%"}, {"frequency_cm-1": 188, "symmetry": "B", "area_percent_of_strongest": 10, "kinetic_energy_and_motion": "Zn 68%, Ge 24%"}, {"frequency_cm-1": 190, "symmetry": "A", "area_percent_of_strongest": 8, "kinetic_energy_and_motion": "Zn 63%, Ge 27%"}, {"frequency_cm-1": 210, "symmetry": "B", "area_percent_of_strongest": 1, "kinetic_energy_and_motion": "As 82%"}, {"frequency_cm-1": 211, "symmetry": "A", "area_percent_of_strongest": 100, "kinetic_energy_and_motion": "As 76%"}, {"frequency_cm-1": 227, "symmetry": "B", "area_percent_of_strongest": 1, "kinetic_energy_and_motion": "As 77%"}, {"frequency_cm-1": 230, "symmetry": "A", "area_percent_of_strongest": 29, "kinetic_energy_and_motion": "Ge 52%, Zn 33%"}, {"frequency_cm-1": 234, "symmetry": "A", "area_percent_of_strongest": 2, "kinetic_energy_and_motion": "As 57%, Zn 41%"}, {"frequency_cm-1": 240, "symmetry": "B", "area_percent_of_strongest": 4, "kinetic_energy_and_motion": "As 63%, Zn 30%"}, {"frequency_cm-1": 261, "symmetry": "A", "area_percent_of_strongest": "<1", "kinetic_energy_and_motion": "As 49%, Ge 49%"}, {"frequency_cm-1": 264, "symmetry": "B", "area_percent_of_strongest": 23, "kinetic_energy_and_motion": "As 49%, Ge 48%"}, {"frequency_cm-1": 272, "symmetry": "B", "area_percent_of_strongest": 37, "kinetic_energy_and_motion": "Ge 49%, As 48%"}, {"frequency_cm-1": 272, "symmetry": "A", "area_percent_of_strongest": 33, "kinetic_energy_and_motion": "Ge 51%, As 47%"}, {"frequency_cm-1": 329, "symmetry": "B", "area_percent_of_strongest": 1, "kinetic_energy_and_motion": "P 82%, Zn 16%; stretches Zn–P"}, {"frequency_cm-1": 350, "symmetry": "A", "area_percent_of_strongest": 29, "kinetic_energy_and_motion": "P 77%, Ge 17%; stretches Ge–P and Zn–P"}, {"frequency_cm-1": 359, "symmetry": "B", "area_percent_of_strongest": 24, "kinetic_energy_and_motion": "P 78%, Ge 21%; stretches Ge–P"}], "optical_modes_by_where_symmetry_allows_them": {"Raman and infrared": "10A + 11B"}, "mean_electronic_permittivity": 12.58}, "ground_state": {"method": "r²SCAN", "program": "dft", "energy_above_hull_meV_per_atom": 3, "magnetic_order": "none"}, "notes_on_the_results": {"notes": ["With a least direct gap of only 0.91 eV in r²SCAN, the Raman strengths are rough, and in our test a gap of 1.2 eV gave ZnO the wrong strongest line. They grow fast as a gap narrows, so any error in the gap shows in them, and a laser of 2.33 eV that is near the real gap, or above it, gives other strengths, by resonance.", "Polar modes are given at their transverse frequencies, with only the Raman area that is scattered within about 15 cm⁻¹ of those. Their longitudinal and oblique waves scatter at other frequencies, up to 367 cm⁻¹, and are left out of the lines, the total and the shares.", "The remaining notes are on the crystal's structure and ground state.", "At its size, the gap in r²SCAN is typically 20 to 40% too narrow, by our tests, and can be under half the real one."]}, "run_times": {"this_property": ["r²SCAN DFPT Γ-point phonons, permittivity and Born charges with their ground state (8 atoms, 128 k-points, 432-point k-mesh for the density and further k-points of its own for the field's response): 2.5 min on 16 vCPUs (AMD EPYC).", "r²SCAN DFPT Raman tensors and χ⁽²⁾ with their ground state (8 atoms, 4×4×4 k-mesh, 8×8×8 k-mesh for the density and further k-points of its own for the field's response): 39 min on 16 vCPUs (AMD EPYC).", "Together these used 11 vCPU-hours."]}}